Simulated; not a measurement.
{"formula": "Sn5S6", "space_group": "C2/m", "property": "surface energy and work function", "of": {"face": "(1 3 1)", "termination": "Sn5S6, with Sn5S6 at 2.82 Å beneath it as cut"}, "method": {"name": "r²SCAN+rVV10 on a slab", "program": "dft", "known_error": "In our r²SCAN tests, work functions were 0.2 eV too low on average and up to 0.7 (37 faces of 16 crystals), and five elements' mean surface energies within 21% of measurement; compounds' are untested."}, "notes": ["The surface stress is rough: in our test on one face of a metal, it went from 0.8 to 1.9 N/m with the mesh and the thickness.", "The cut breaks 10.5 Sn–S (2.70 to 2.91 Å) bonds per nm², for the two new faces together.", "The slab is bare and stoichiometric. A learned potential (PET-OMat) chose its cut and starting positions, from which r²SCAN+rVV10 relaxed it, with its middle held. A reconstruction may have been missed, and no other thickness was tried.", "The values leave out spin–orbit coupling."], "caution": "Some of these results are doubtful; see the notes after them.", "structure": {"cell": {"a": 6.912, "b": 11.819, "c": 6.898, "beta": 108.46}, "sites": [["Sn", "2a", 0, 0, 0], ["Sn", "4g", 0, 0.3348, 0], ["Sn", "4h", 0, 0.164, 0.5], ["S", "4i", 0.2309, 0, 0.7343], ["S", "8j", 0.2372, 0.1715, 0.2404]], "relaxed_in": "r²SCAN+rVV10", "starting_structure": "a calculated one from the Alexandria database", "slab": {"atoms": 44, "thickness_A": 11.3, "surface_cell": {"a": 8.91, "b": 11.21, "gamma": 71.8}}}, "values": {"surface_energy_J_per_m2": 0.35, "work_function_eV": 4.59, "tensile_surface_stress_averaged_over_directions_N_per_m": -0.6, "outer_atoms_move_out_from_slab_middle_A": {"S": {"least": -0.25, "greatest": 0.14}, "Sn": {"least": -0.28, "greatest": -0.01}}}, "ground_state": {"method": "r²SCAN+rVV10", "program": "dft", "energy_above_hull_meV_per_atom": 91, "magnetic_order": "none"}, "notes_on_the_results": {"notes": ["The atoms of so soft a crystal can stay where the learned potential left them, with forces under the limit, so the outer atoms' moves are unsure.", "The remaining notes are on the crystal's structure and ground state.", "Started from a learned potential's guess instead, DFT relaxes the crystal into another form, with space group C2/m and 25.90 Å³ per atom, which is 16 meV per atom lower, and which the energy above the hull doesn't count."]}, "run_times": {"this_property": ["The learned potential PET-OMat, first guess at the structure, which DFT may not use (11 atoms): 10 s on 4 vCPUs (AMD EPYC).", "The learned potential PET-OMat, screening and relaxations of candidate slabs, 3 runs (at most 112 atoms): from 51 s (1 face) to 5.3 min (17 faces) on 16 vCPUs, summing to 7.3 min.", "r²SCAN+rVV10 relaxation in a fixed cell (22 atoms, 36 k-points, cell with vacuum, 7 steps): 25 s on 16 vCPUs (AMD EPYC).", "r²SCAN+rVV10 single point, 2 runs: 3 s (11 atoms, 768 k-points) and 4 s (22 atoms, 64 k-points, cell with vacuum) on one H100 GPU.", "r²SCAN+rVV10 relaxation in a fixed cell, 2 runs (44 atoms, 20 k-points, cell with vacuum, 10 steps): 69 s to 3.0 min each on 16 vCPUs.", "r²SCAN+rVV10 single point, 4 runs: from 23 s (11 atoms, 805 k-points) to 89 s (44 atoms, 35 k-points, cell with vacuum) on 16 vCPUs, summing to 3.2 min.", "Together these used 4.0 vCPU-hours and 7 s of an H100.", "These runs were for 3 cuts of its faces together."]}}